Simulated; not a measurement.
{"film": "amorphous SiOₓ with x = 1.75", "guest": "Co", "charge": "0", "method": "Plane-wave PAW DFT in our DFT code, at Γ, in fixed periodic cells with one added atom of the guest. Many starts were proposed by a learned potential, and r²SCAN found every structure here, with a cutoff of 330 eV, coarse grids and a held total spin. Energies are single points at those structures, with a free spin and the program's search for lower electronic states, in r²SCAN, r²SCAN+rVV10 and PBEsol at 570 eV, and in HSE06 and DD-PBE0 at 510 eV. (The cutoffs are smooth, and the program's warnings quote their upper ends, 10% higher.) Another method may prefer another site, spin or path than r²SCAN's. DD-PBE0 is PBE0 with 1/ε∞ of exact exchange, here 0.43. A full shell with a wide gap was tested for a magnetic state only in r²SCAN. There is no spin–orbit coupling, and no thermal or zero-point term. A cell's highest filled and lowest empty Kohn–Sham levels are given where they lie at the guest, shifted for its images, which can put them outside the gap.", "cells": "The film is modelled by 5 periodic cells, with no surface, which were chosen from 12 for a low energy and a wide gap. Each was built from chosen groups, with no dangling bond, by Wooten, Winer and Weaire's bond switching on our own rough springs, at a chosen 2.2 g/cm³, so its chemistry is assumed, and a deposited film has more defects. The learned potential PET-MAD-S 1.6 then relaxed each, with or without a brief anneal, and kept whichever of 30 or more local disturbances lowered it, and r²SCAN+rVV10 relaxed it to zero stress. This record uses 2 of them.", "check_against_measurements": "This film and charge haven't been checked. In the method's main check, which it missed, singly charged ions' barriers in SiO₂ and As₂Se₃ were about a quarter too low. Six looser comparisons were from 56% too low to 31% too high, and four disputed or doubtful measurements were missed by factors of 2 to 9.", "known_errors": "Cells' barriers scatter by a median 21% of their mean. A missed chain leaves a barrier too high, and a missed site too low. Searched twice as hard from another seed, 11 barriers under 2.8 eV moved by a mean of 7% (37% at worst). Higher ones are usually too high: 11 moved by a mean of 12% (39% at worst), mostly downwards. The RPA, at r²SCAN's structures, differed from 113 full shells' barriers by a mean of 4%, and VASP's r²SCAN from 14 barriers by 1%. In cells four times as large, 9 barriers at charge +1 moved by a mean of 1.4%, and 3 other saddles weren't found again. Real films have rarer and deeper traps, and other defects, than a few small cells do.", "film_alone": {"atoms_in_a_cell": {"Si": 40, "O": 70}, "density_g_per_cm3": 2.28, "r²SCAN_permittivity_at_Γ_as_a_median_of_three_cells": {"static": 4.16, "optical": 2.35}, "gap_at_Γ_eV": {"r²SCAN": 4.88, "r²SCAN+rVV10": 4.83, "PBEsol": 4.38, "HSE06": 5.78, "DD-PBE0": 8.06}}, "definitions": "A cell's barrier is the highest top on the lowest chain of hops found that takes the guest from its lowest site to a site at least 10 Å away, and counts from the lowest site. The search, in r²SCAN, pulled the guest from the low sites in many directions, ran elastic bands between some of them, converged the saddles that mattered, and relaxed to both sides of each. The other methods were run only at the first site and r²SCAN's one or two highest tops, so they can miss their own highest. It's that atom's own barrier, with no field and no other defect. The charge is the whole cell's, and the barrier has no correction for its images. The film's strain energy is that of its atoms as they stand, with the guest taken away, over the untouched film. Its lasting change compares the last site with the first, each emptied and relaxed. Two of the film's atoms count as bonded up to 0.33 Å over their covalent radii's sum, unless both are Si, Ge, B or P and they share two or more N, O or C neighbours. A bond is listed as broken or made only if their distance also changes by over 0.5 Å, and a metal's contacts with metals, Si or Ge aren't listed.", "this_charge's_mean_energy_over_the_stablest_at_mid-gap_eV": {"r²SCAN": 0.0, "HSE06": 0.48}, "mean_barrier_eV": {"r²SCAN": 1.6, "r²SCAN+rVV10": 1.59, "PBEsol": 1.77, "HSE06": 1.42, "DD-PBE0": 1.24}, "methods_spread_percent_of_r²SCAN's": 33, "methods_agree_on_the_cells'_order": false, "rates": {"about": "log₁₀ of the rate a second of such a move, from each method's mean barrier, with an assumed prefactor of 10¹³ a second, no field, and the film and the charge unchanged. An error of 0.2 eV is 1.5 powers of ten at 400 °C.", "100 °C": {"r²SCAN": -8.6, "r²SCAN+rVV10": -8.5, "PBEsol": -10.9, "HSE06": -6.2, "DD-PBE0": -3.7, "r²SCAN's_slowest_and_fastest_cells": [-9.3, -8.0]}, "400 °C": {"r²SCAN": 1.0, "r²SCAN+rVV10": 1.1, "PBEsol": -0.3, "HSE06": 2.4, "DD-PBE0": 3.7, "r²SCAN's_slowest_and_fastest_cells": [0.6, 1.4]}}, "by_cell": {"cell 1": {"search": "261 pulls and 34 bands met 113 sites and 31 converged saddles, in 10,868 force calls, of which the last 4,256 gained little or nothing.", "barrier_eV": {"r²SCAN": 1.56, "r²SCAN+rVV10": 1.55, "PBEsol": 1.5, "HSE06": 1.45, "DD-PBE0": 1.27}, "r²SCAN": {"lowest_site": {"film's_bonds_changed": "none", "neighbours_Å": "O 2.05, Si 2.14, Si 2.16, O 2.35", "cell's_moment_μB": 1.0, "guest's_Hirshfeld_moment_μB": 1.14, "highest_filled_level": {"over_the_film's_valence_edge_eV": 1.8, "share_on_the_guest": 0.84}, "lowest_empty_level": {"over_the_film's_valence_edge_eV": 4.3, "share_on_the_guest": 0.81}, "film's_strain_energy_eV": 2.01, "atoms_within_3.6_Å_of_the_guest_xyz": "O -0.68 0.25 -1.92; Si 1.64 -0.64 1.23; Si -0.98 -0.39 1.88; O -0.24 -2.08 -1.06; Si -1.24 -1.30 -2.06; O 1.79 -2.22 0.73; O -1.32 1.11 2.45; O -2.31 -1.30 1.42; O 2.93 0.22 0.70; Si 1.20 -2.75 -0.67; O -0.22 2.73 -1.46; O 1.84 2.57 0.07; Si -1.18 1.79 -2.35; O -2.68 -1.41 -1.35; Si -3.28 -1.06 0.16; O 1.91 -0.58 2.84; O -0.57 -1.21 3.23"}, "highest_top": {"distance_from_the_lowest_site_Å": 3.1, "film's_bonds_changed_since_then": "none", "neighbours_Å": "O 1.92, O 2.08, Si 2.24, Si 2.50", "cell's_moment_μB": 1.0, "guest's_Hirshfeld_moment_μB": 1.34, "highest_filled_level": {"over_the_film's_valence_edge_eV": 1.98, "share_on_the_guest": 0.72}, "lowest_empty_level": {"over_the_film's_valence_edge_eV": 3.53, "share_on_the_guest": 0.3}, "film's_strain_energy_eV": 2.45, "atoms_within_3.6_Å_of_the_guest_xyz": "O 1.50 -0.25 -1.18; O -0.62 0.79 1.82; Si 0.04 -0.93 -2.03; Si -2.25 -0.89 -0.61; Si -2.11 0.84 1.08; O 1.58 2.11 -0.09; Si 2.52 0.91 -0.68; O 0.23 -1.61 2.43; O -1.66 -1.14 -2.13; Si 0.22 -0.07 2.94; O -2.06 -2.20 0.34; O 0.62 -2.46 -1.99; O -2.29 2.34 0.48; O 1.68 0.60 2.96; O -2.01 1.96 -2.14; O 3.52 0.30 0.41"}, "hops": [{"top_eV": 1.51, "neighbours_at_the_top_Å": "O 1.90, O 2.10, Si 2.29, O 2.38", "next_site_eV": 1.23, "neighbours_there_Å": "O 1.93, O 1.96, Si 2.28, O 2.32", "guest_moves_Å": 3.1, "film's_largest_move_Å": 1.1, "lesser_sites_passed": 3}, {"top_eV": 1.56, "neighbours_at_the_top_Å": "O 1.92, O 2.08, Si 2.24, Si 2.50", "next_site_eV": 0.95, "neighbours_there_Å": "O 1.95, Si 2.17, Si 2.18, O 2.27, Si 2.28", "guest_moves_Å": 1.0, "film's_largest_move_Å": 0.6}, {"top_eV": 1.39, "top_is": "the highest point of a pull or a band, as no saddle converged", "neighbours_at_the_top_Å": "O 1.92, Si 2.02, Si 2.09, O 2.44", "next_site_eV": 0.41, "neighbours_there_Å": "O 2.08, Si 2.16, Si 2.17", "guest_moves_Å": 3.7, "film's_largest_move_Å": 1.4, "lesser_sites_passed": 2}, {"top_eV": 1.21, "neighbours_at_the_top_Å": "Si 2.14, Si 2.14, O 2.42", "next_site_eV": 0.14, "neighbours_there_Å": "O 2.11, Si 2.14, Si 2.20, O 2.41", "guest_moves_Å": 3.8, "film's_largest_move_Å": 1.2, "lesser_sites_passed": 1}, {"top_eV": 0.73, "top_is": "the highest point of a pull or a band, as no saddle converged", "neighbours_at_the_top_Å": "Si 2.12, O 2.28, Si 2.35, Si 2.42", "next_site_eV": 0.55, "neighbours_there_Å": "Si 2.18, O 2.19, Si 2.29, Si 2.39, Si 2.56", "guest_moves_Å": 1.0, "film's_largest_move_Å": 0.8}, {"top_eV": 1.46, "neighbours_at_the_top_Å": "O 1.97, Si 2.06, Si 2.09, O 2.18", "next_site_eV": 1.04, "neighbours_there_Å": "O 2.10, Si 2.13, Si 2.14, O 2.43", "guest_moves_Å": 3.9, "film's_largest_move_Å": 1.9, "lesser_sites_passed": 2}], "film's_bonds_changed_at_the_end": "none", "lasting_change_in_the_film_eV": 0.0}}, "cell 2": {"search": "223 pulls and 8 bands met 102 sites and 21 converged saddles, in 8,090 force calls, of which the last 3,788 gained little or nothing.", "barrier_eV": {"r²SCAN": 1.65, "r²SCAN+rVV10": 1.63, "PBEsol": 2.04, "HSE06": 1.39, "DD-PBE0": 1.21}, "r²SCAN": {"lowest_site": {"film's_bonds_changed": "none", "neighbours_Å": "Si 2.06, O 2.19, Si 2.20, Si 2.21, O 2.38", "cell's_moment_μB": 1.0, "guest's_Hirshfeld_moment_μB": 0.98, "highest_filled_level": {"over_the_film's_valence_edge_eV": 1.94, "share_on_the_guest": 0.9}, "lowest_empty_level": {"over_the_film's_valence_edge_eV": 3.74, "share_on_the_guest": 0.69}, "film's_strain_energy_eV": 1.72, "atoms_within_3.6_Å_of_the_guest_xyz": "Si -0.49 -0.43 -1.95; O 0.28 1.38 1.68; Si -1.86 -1.16 0.22; Si 1.32 1.20 -1.29; O 2.22 0.86 0.11; O -1.14 -2.23 1.21; Si 1.94 1.42 1.62; O -1.64 0.48 -2.70; Si -0.87 2.57 1.73; O 1.09 2.82 -1.32; O -3.08 -0.53 1.11; O -0.12 -1.56 -3.07; O -2.63 -2.03 -0.94; O -0.88 3.38 0.35; O -2.29 1.88 1.92; O 2.25 0.89 -2.58"}, "highest_top": {"distance_from_the_lowest_site_Å": 4.6, "film's_bonds_changed_since_then": "none", "neighbours_Å": "O 2.09, O 2.13, Si 2.43, O 2.49, Si 2.79", "cell's_moment_μB": 1.0, "guest's_Hirshfeld_moment_μB": 1.57, "highest_filled_level": {"over_the_film's_valence_edge_eV": 3.07, "share_on_the_guest": 0.42}, "lowest_empty_level": {"over_the_film's_valence_edge_eV": 4.23, "share_on_the_guest": 0.32}, "film's_strain_energy_eV": 0.96, "atoms_within_3.6_Å_of_the_guest_xyz": "O 1.69 -1.23 0.14; O -1.57 -1.05 1.00; Si 2.13 0.07 1.17; O 0.46 -1.05 -2.21; O -1.49 2.05 -0.60; Si 0.69 1.46 2.27; Si 1.59 -1.87 -1.34; Si -1.27 -0.72 2.61; O -0.76 0.81 2.78; O 0.44 2.73 1.27; O -2.49 -1.53 -1.36; Si -0.51 3.22 0.07; Si -2.75 -1.85 0.19; O 3.28 0.85 0.25"}, "hops": [{"top_eV": 0.39, "top_is": "the highest point of a pull or a band, as no saddle converged", "neighbours_at_the_top_Å": "Si 2.11, Si 2.15, O 2.23, O 2.33", "next_site_eV": 0.24, "neighbours_there_Å": "Si 2.12, Si 2.16, O 2.22, O 2.27, Si 2.44", "guest_moves_Å": 0.3, "film's_largest_move_Å": 0.6}, {"top_eV": 0.96, "top_is": "the highest point of a pull or a band, as no saddle converged", "neighbours_at_the_top_Å": "Si 2.19, Si 2.28, O 2.33, O 2.44", "next_site_eV": 0.69, "neighbours_there_Å": "O 2.04, O 2.13", "guest_moves_Å": 2.7, "film's_largest_move_Å": 1.1, "lesser_sites_passed": 1}, {"top_eV": 1.48, "neighbours_at_the_top_Å": "O 1.98, O 2.22", "next_site_eV": 1.27, "neighbours_there_Å": "O 1.97, O 2.14, Si 2.39, Si 2.88", "guest_moves_Å": 2.8, "film's_largest_move_Å": 0.5, "lesser_sites_passed": 2}, {"top_eV": 1.65, "neighbours_at_the_top_Å": "O 2.09, O 2.13, Si 2.43, O 2.49, Si 2.79", "next_site_eV": 0.08, "neighbours_there_Å": "O 2.06, Si 2.14, Si 2.14, O 2.25", "guest_moves_Å": 3.4, "film's_largest_move_Å": 1.2, "lesser_sites_passed": 2}, {"top_eV": 1.64, "top_is": "the highest point of a pull or a band, as no saddle converged", "neighbours_at_the_top_Å": "O 2.10, O 2.22, Si 2.41, Si 2.45", "next_site_eV": 1.14, "neighbours_there_Å": "O 1.84, O 1.89, Si 2.19, O 2.41", "guest_moves_Å": 4.0, "film's_largest_move_Å": 1.1, "lesser_sites_passed": 2}], "film's_bonds_changed_at_the_end": "none", "lasting_change_in_the_film_eV": 0.0}}}, "doubts": ["Some of these results are doubtful; see the notes after them."], "notes_on_the_results": {"doubts": ["At the highest top in cell 2, the program questions the state or energy in PBEsol (changed_orbitals)."]}, "run_times": ["further relaxations at one charge, in r²SCAN at the searches' cutoff, in our DFT code, 2 runs (111 atoms): 218 to 225 s each on one H100.", "a stretch of the search for hops, in r²SCAN at the searches' cutoff, in our DFT code, 2 runs (111 atoms): 2,718 to 3,780 s each on one H100.", "bands that could complete a lower chain, in r²SCAN at the searches' cutoff, in our DFT code (111 atoms): 156 s on one H100.", "single points in r²SCAN, with the search for lower states, in our DFT code, 6 runs (110 to 111 atoms): 155 to 1,080 s each on 8 vCPUs (AMD EPYC 9755).", "single points in r²SCAN, then r²SCAN+rVV10, then PBEsol, with the search for lower states, in our DFT code, 6 runs (111 atoms): 172 to 398 s each on 8 vCPUs (AMD EPYC 9755).", "single points in HSE06, then DD-PBE0, with the search for lower states, in our DFT code, 5 runs (111 atoms): 31 to 43 s each on one H100.", "relaxations of the film with the guest taken out, in r²SCAN at the searches' cutoff, in our DFT code, 2 runs (110 atoms): 135 to 137 s each on 4 vCPUs (AMD EPYC 9755).", "single points in HSE06, then DD-PBE0, with the search for lower states, in our DFT code (111 atoms): 903 s on 16 vCPUs (Intel Xeon 6975P-C)."]}